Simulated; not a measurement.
{"formula": "ZrTcSb", "space_group": "I4/mmm", "property": "Mössbauer parameters", "of": {"nucleus": "121Sb"}, "method": {"name": "r²SCAN", "program": "dft", "known_error": "In our tests its isomer shifts missed 16 measured ones by 0.5 mm/s on average, and its quadrupole couplings missed 83 measured ones of various elements, three of them Sb's, by 10% in the median."}, "notes": ["The parameters are for atoms at rest. Velocities are for the γ ray of 37.13 keV. The coupling is eQVzz, for the ground level's tabulated quadrupole moment Q of −543 mb (Stone, IAEA, INDC(NDS)-0833, 2021).", "The isomer shift is against InSb, from the density at the nucleus by a straight line that is fitted to the measured shifts of 16 sites. In our tests that line put InSb itself at +0.47 mm/s, and not at zero. How well it ranks similar crystals hasn't been tested.", "Spin–orbit coupling is left out, which can move the gradients at and beside Sb. In our tests it moved some heavy elements' by next to nothing, and Bi's in Bi₂Se₃ by over half."], "structure": {"cell": {"a": 4.319, "c": 13.176}, "sites": [["Zr", "4e", 0, 0, 0.1348], ["Tc", "4c", 0, 0.5, 0], ["Sb", "4e", 0, 0, 0.3661]], "relaxed_in": "r²SCAN", "starting_structure": "a guess, made by putting other elements into another crystal's structure, and relaxing or resizing it with learned potentials"}, "values": {"sites": {"Sb": {"isomer_shift_mm_per_s": 2.34, "quadrupole_coupling_mm_per_s": 1.68, "Vzz_1e21_V_per_m2": -3.83, "asymmetry": 0, "Vzz_axis": "along c (towards a neighbouring Zr)"}}}, "ground_state": {"method": "r²SCAN", "program": "dft", "energy_above_hull_meV_per_atom": 0, "magnetic_order": "none"}, "notes_on_the_results": {"notes": ["By Löwdin's projections, Sb's valence shell holds 1.51 s and 3.70 p electrons, of which the p orbital along the axis of Vzz holds 1.26 electrons, and the two across it 1.22 each on average. These counts move charge from anions to cations, so they compare only between sites with like neighbours, and to about 0.03 electron. In our tests an imbalance of under 0.2 electron followed the gradient poorly. In a few test crystals an s electron was worth about −19 mm/s of shift, and a p electron +1."]}, "run_times": {"this_property": ["r²SCAN single point with electric field gradients (6 atoms, 3,200 k-points): 6 s on 16 vCPUs (AMD EPYC).", "r²SCAN single point with electric field gradients (6 atoms, 1,728 k-points): 41 s on 4 vCPUs (Intel Xeon).", "r²SCAN single point (6 atoms, 800 k-points): 25 s on 4 vCPUs (Intel Xeon).", "Together these used 6.0 vCPU-minutes."]}}